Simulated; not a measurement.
{"formula": "ScAu2Zn3", "space_group": "P6/mmm", "property": "optical response and colour of a metal", "method": {"name": "r²SCAN", "program": "dft", "known_error": "In our tests on 21 metals, its reflectance near 633 nm missed the measured one by 4 percentage points in the median, but by 19 to 28 in copper, TiN and AuAl₂, and in an earlier test by 38 in VN."}, "notes": ["The spectrum is that of independent particles, without local fields or spin–orbit coupling. The free electrons' damping isn't calculated, but taken as 0.1 eV. The transitions between bands are smeared by 0.1 eV, and their lifetimes, which would smooth peaks and dips, are left out.", "A reflectance is a flat surface's at normal incidence, and the colour is that of its mirror reflection in daylight. They and ε are means over polarisations. The film is free-standing and has that mean ε, and the sunlight is AM1.5G. The sphere is far smaller than the wavelength, and a value for a range is a mean over photon energy. The dip is the lowest clear local minimum from 390 to 750 nm, and its place is only rough.", "r²SCAN puts the filled d bands of Au too high, so any transitions from them begin too low, in a true metal by some tenths of an eV.", "The lowest plasmon is taken as the first energy at which ε₁ rises through zero with an ε₂ under 2, or under 5 if that zero is sharp. The strongest peak of energy loss can lie far higher. Over 8 eV ε₁ often grazes zero, so the plasmon can be many eV wide, and another zero could have counted. Its energy hasn't been tested against measurement."], "values": {"unscreened_plasma_energy_of_free_electrons_eV": 4.31, "least_unscreened_plasma_energy_over_polarisations_eV": 3.22, "polarisation_of_plasmon_and_onset": "along c", "lowest_plasmon_eV": 8.82, "interband_onset_eV": null, "reflectance_percent": {"450 nm": 48, "550 nm": 48, "633 nm": 49, "650 nm": 52}, "permittivity_at_633_nm": {"ε1": -2.1, "ε2": 11}, "dip_in_reflectance": {"wavelength_nm": 490, "reflectance_percent": 46}, "interband_ε2": {"0.5 eV": 97, "0.75 eV": 83, "1 eV": 54, "1.25 eV": 23, "1.5 eV": 16, "2 eV": 12, "3 eV": 15, "5 eV": 7.6}, "plasmonic_quality_−ε1/ε2_at_633_nm": 0.19, "colour_CIELAB": {"L*": 75, "a*": 1, "b*": 0, "C*": 1}, "sunlight_absorbed_by_an_opaque_piece_percent": 37, "daylight_through_a_10_nm_film_percent": 33, "width_of_hyperbolic_range_eV": 0.0, "absorption_of_a_small_sphere_in_water_um2_per_um3": {"400 to 700 nm": 18, "700 to 1350 nm": 5.2}, "mean_interband_ε2_from_800_to_2500_nm": 52}, "structure": {"cell": {"a": 5.126, "c": 4.457}, "sites": [["Sc", "1a", 0, 0, 0], ["Au", "2c", "1/3", "2/3", 0], ["Zn", "3g", 0.5, 0, 0.5]], "relaxed_in": "r²SCAN", "starting_structure": "a calculated one from the Alexandria database"}, "ground_state": {"method": "r²SCAN", "program": "dft", "energy_above_hull_meV_per_atom": 25, "magnetic_order": "none"}, "notes_on_the_results": {"notes": ["The free electrons' plasma energy is 4.31 eV (3.2 across c and 5.9 along c). The plasmon is given for light polarised along c, where the crystal conducts best. That polarisation's ε₁ first rises through zero at 1.94 eV, but with an ε₂ of 12 that is too damped to count as a plasmon. The lowest zero that is sharp, or has little loss, is the plasmon at 8.82 eV.", "Up to 8 eV, the mean ε₂ of the transitions between bands has local peaks of 17 at 2.8 eV and 17 at 3.8 eV. For light polarised along c, the ε₂ of the transitions between bands is already over 1 at 0.3 eV, the lowest energy that is looked at, so no onset is given. A clear window, in which it stays under 1 just above the plasmon, is looked for only where the plasmon lies under 5 eV.", "At 633 nm, by axis, ε is −3.5 + 11i across c and 0.65 + 12i along c. Depending on the polarisation, it reflects 52% across c and 44% along c, a contrast of 7 points by the unrounded values.", "Between 0.5 and 5 eV, a small sphere of it in water absorbs with its most prominent peak at 3.48 eV, where its cross-section for each volume is 28 μm² per μm³ and ε is −4.0 + 12i for the polarisation that absorbs most. By 5 eV that cross-section has risen further, to 67. The sphere's plasmon needs ε₁ near −3.5 and a small ε₂.", "From 2.80 eV to 3.72 eV, ε₁ is negative for one polarisation and positive for another, and that is the widest of several such stretches. But to count as hyperbolic it has to be larger in size than ε₂ in both, and no such range is 0.05 eV wide. Within that stretch it comes nearest at 3.00 eV, where ε is 1.9 + 12i across c and −8.0 + 22i along c."]}, "run_times": {"this_property": ["r²SCAN single point with independent-particle optics (6 atoms, 810 k-points, 79 bands, k·p interpolation between the k-points): 36 s on 4 vCPUs (AMD EPYC)."]}}